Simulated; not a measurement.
{"material": "amorphous SiO₂/largely crystalline HfO₂ with an oxide layer of 75% Sr and 25% Zr", "family": "dipole layers between amorphous silica and largely crystalline hafnia", "design": {"dopant": "Sr", "codopant": "Zr", "share": 25}, "added_cations_1e14_per_cm2": {"Sr": 5.44, "Zr": 1.81}, "method": "Learned potentials made this structure. NEP89 quenched the two films, and PET-MAD relaxed them, and then, with every mass set to 25 u, melted the middle of the stack at 5000 K, held it at 3200 K for 4.5 ps, cooled it to 1400 K in 9 ps and then to 100 K, and relaxed it. r²SCAN at 500 eV (PAW, Γ point, dipole correction) then relaxed it for up to 12 steps, towards 0.12 eV/Å. Atoms tagged 0 stayed where the potentials put them, and those tagged 2 moved as one body. The undoped stacks' and crystalline oxides' values were calculated beforehand in the DFT code, with the same PAW files. A threshold shift is the vacuum step of a blank, which is the same stack with a layer of HfO₂, less this stack's.", "check_against_measurements": "This method missed its check: for six elements, differences between mean shifts were 0.32 V off, where 0.25 was allowed and predicting no change gives 0.44. That supports a large change's direction, and not its size. The other quantities are unchecked. Measured with Sr alone, in other stacks: the most negative of five caps of unknown dose (Kirsch et al., Applied Physics Letters, 2008), whose shifts were 0.25 to 0.6 V in size (Sivasubramani et al., VLSI Symposium 2007). No measured shift was compared for Zr.", "limits": "There is no silicon channel, gate metal or fixed charge, and the layer was put at the interface by hand. The potentials have no explicit long-range electrostatics. PET-MAD's energies favour large dipoles more than r²SCAN's do, so it probably exaggerates differences between layers. The slab's free faces can set its gap. The melt's height is fixed by an assumed volume for each oxide, which the added thickness mostly repeats.", "note": "This is one small glass. Its step scatters from glass to glass by 0.6 to 1.2 V, depending on the layer, so only the mean of many is a prediction. A state's shares are as the DFT code divides it among the atoms, and another division would give other shares.", "zero_of_the_shifts": "The blank only adds HfO₂ to HfO₂, which should shift nothing, yet its vacuum step lies 0.26 ± 0.05 V from that of the stack with no layer, for an unknown cause. So the zero of these shifts is unsure by about that much, and those from the blank were mostly more negative than the measured ones.", "threshold_shift_of_all_cells_V": {"mean": -1.057, "standard_error": 0.075, "cells": 128, "mean_from_the_stack_with_no_layer": -0.793}, "r2SCAN": {"vacuum_step_hafnia_less_silica_eV": -0.801, "slab_gap_eV": 4.296, "highest_filled_state_shares": {"O": 0.95, "Si": 0.0, "Hf": 0.05, "Sr": 0.0, "Zr": 0.0}, "lowest_empty_state_shares": {"O": 0.41, "Si": 0.03, "Hf": 0.15, "Sr": 0.07, "Zr": 0.34}, "threshold_shift_V": -0.165, "largest_force_left_eV_per_angstrom": 0.068, "dopants": {"Sr": {"effective_coordination_number": 5.35, "oxygen_bond_angstrom": 2.505, "share_of_its_oxygens_on_Si": 0.72, "share_of_its_oxygens_on_Hf": 0.31}, "Zr": {"effective_coordination_number": 4.93, "oxygen_bond_angstrom": 2.05, "share_of_its_oxygens_on_Si": 0.91, "share_of_its_oxygens_on_Hf": 0.09}}, "Si_O_Si_bridges": 39, "oxygens_on_one_Si": 18, "O_O_bonds": 0}, "HSE06_on_that_structure": {"vacuum_step_hafnia_less_silica_eV": -0.884, "slab_gap_eV": 5.34}, "structure_from_the_learned_potentials": {"cell_angstrom": [10.5, 10.5, 29.0], "elements": "O Si Si Si O O O Si O O O O O O O Si O O Si Si O O Si O O Si O O Si O Si O Si O Si O O O Si O O O O O Si Si O O O Si O O O O Si O O Si O O O O O Si O Si O Si Si Si O O O O Hf O O O Hf Hf O Hf O Hf Hf O O Hf O O O O Hf O O O O Hf Hf O O O Hf O O Hf O O O O Hf O Hf Hf O O Hf Hf Hf O O O O O O O O O Hf O O Hf Hf Hf Hf O O O O Hf O O O O O O O Sr O O O Sr Sr O Sr Zr Zr O Sr O Sr O", "tags": "000101011001010100111011011100010111100000010000100101010111101011000101121212111112222212121112122222221121222112121211212212111121221211222111111111111111111111", "positions_angstrom": [[7.743, 0.365, 5.501], [9.655, 6.299, 8.12], [7.18, 1.645, 6.376], [8.452, 5.87, 10.849], [1.966, 5.513, 5.703], [2.748, 3.85, 9.665], [10.245, 7.582, 7.335], [2.32, 9.518, 10.282], [1.033, 10.465, 10.759], [6.762, 8.245, 5.307], [7.498, 1.3, 7.954], [0.09, 8.793, 13.104], [8.402, 5.485, 7.469], [4.569, 4.684, 11.457], [0.429, 5.288, 8.041], [1.645, 8.524, 12.828], [3.124, 0.401, 6.727], [3.268, 7.054, 7.465], [2.947, 6.776, 15.0], [3.124, 3.854, 11.228], [9.212, 4.474, 10.654], [9.973, 4.476, 5.75], [5.538, 7.88, 13.677], [3.675, 10.177, 10.807], [5.882, 6.712, 7.294], [2.691, 1.978, 15.55], [8.749, 6.677, 12.159], [6.989, 10.367, 10.157], [1.796, 0.036, 7.597], [5.55, 1.588, 6.177], [4.544, 6.226, 8.052], [1.959, 8.205, 11.221], [3.195, 3.532, 8.144], [9.097, 6.749, 9.576], [9.323, 3.079, 11.411], [9.973, 3.215, 12.894], [2.462, 7.569, 16.33], [1.057, 1.199, 8.492], [6.973, 10.341, 8.503], [4.412, 6.795, 5.167], [4.245, 4.676, 7.67], [9.366, 8.758, 5.315], [4.045, 2.17, 8.253], [5.313, 7.079, 12.246], [7.913, 9.271, 5.896], [8.308, 4.665, 6.072], [7.144, 5.593, 5.268], [2.264, 9.379, 8.643], [10.409, 5.375, 14.758], [2.872, 6.86, 5.888], [5.365, 10.351, 8.145], [4.647, 6.566, 9.636], [7.734, 9.245, 7.544], [9.381, 10.425, 9.307], [6.051, 6.814, 5.682], [10.348, 2.158, 10.592], [7.751, 3.126, 6.046], [7.349, 0.799, 11.498], [2.1, 7.212, 13.678], [4.501, 7.226, 14.829], [3.053, 3.122, 16.68], [1.903, 3.441, 7.132], [1.374, 2.592, 14.752], [0.908, 4.65, 6.609], [1.977, 4.704, 11.973], [5.342, 6.06, 11.0], [0.64, 10.018, 6.626], [0.274, 8.526, 6.135], [4.538, 0.976, 7.295], [0.073, 0.836, 9.694], [1.712, 7.989, 5.497], [5.951, 1.066, 12.275], [0.782, 3.977, 20.186], [2.134, 5.71, 22.012], [2.114, 3.786, 18.691], [10.107, 2.215, 21.805], [0.772, 0.459, 20.1], [2.135, 9.211, 22.014], [9.697, 2.096, 19.641], [4.618, 5.759, 19.702], [3.924, 1.587, 14.562], [9.886, 5.678, 19.728], [3.448, 9.805, 18.422], [3.601, 9.209, 23.412], [6.265, 0.466, 22.31], [7.38, 2.217, 22.013], [4.853, 5.715, 21.828], [6.265, 7.464, 22.31], [8.73, 3.964, 20.045], [4.896, 0.463, 23.785], [0.764, 5.518, 18.13], [7.711, 3.966, 23.829], [9.771, 9.152, 19.553], [5.879, 8.727, 17.937], [5.889, 5.654, 18.021], [7.378, 9.216, 22.015], [2.343, 9.927, 13.279], [3.601, 2.209, 23.412], [8.858, 2.214, 23.393], [10.15, 7.465, 23.759], [7.709, 0.467, 23.828], [10.106, 5.714, 21.805], [3.6, 5.709, 23.41], [4.852, 9.215, 21.829], [3.296, 5.465, 18.03], [7.373, 7.401, 18.422], [2.453, 7.459, 23.828], [0.642, 2.307, 18.104], [2.453, 3.96, 23.828], [4.896, 7.461, 23.785], [1.021, 0.46, 22.293], [4.95, 9.386, 13.558], [1.937, 7.273, 18.323], [1.021, 3.959, 22.29], [5.646, 0.496, 20.088], [2.452, 0.459, 23.833], [4.803, 2.316, 19.736], [8.858, 5.713, 23.392], [4.668, 4.451, 16.618], [6.039, 7.382, 20.146], [10.151, 3.961, 23.761], [8.457, 2.592, 17.933], [10.148, 0.464, 23.76], [4.896, 3.963, 23.786], [3.489, 7.46, 19.634], [4.854, 2.216, 21.829], [8.681, 7.371, 20.006], [6.854, 5.606, 10.652], [4.882, 9.135, 19.605], [0.757, 7.33, 20.076], [2.135, 2.208, 22.014], [7.303, 4.03, 18.569], [1.02, 7.46, 22.29], [8.856, 9.214, 23.393], [1.794, 0.415, 18.314], [7.38, 5.715, 22.013], [5.494, 3.031, 17.911], [8.497, 5.611, 18.006], [7.711, 7.464, 23.827], [6.265, 3.965, 22.311], [10.106, 9.214, 21.805], [2.226, 0.621, 16.302], [8.77, 0.373, 19.693], [6.069, 4.002, 20.208], [5.973, 4.251, 15.289], [8.511, 0.11, 12.339], [8.725, 8.655, 17.848], [5.775, 3.324, 13.171], [3.551, 4.05, 20.085], [0.858, 9.073, 18.172], [7.82, 2.413, 11.367], [9.168, 7.408, 14.449], [9.34, 8.788, 10.987], [3.417, 2.448, 11.974], [4.372, 9.588, 16.098], [1.159, 4.382, 13.742], [4.04, 0.467, 12.607], [3.017, 1.877, 19.06], [9.93, 3.835, 16.508], [6.944, 7.837, 14.356], [0.212, 0.79, 13.187], [2.912, 5.153, 15.019]]}, "structure_after_r2SCAN": {"cell_angstrom": [10.5, 10.5, 29.0], "elements": "O Si Si Si O O O Si O O O O O O O Si O O Si Si O O Si O O Si O O Si O Si O Si O Si O O O Si O O O O O Si Si O O O Si O O O O Si O O Si O O O O O Si O Si O Si Si Si O O O O Hf O O O Hf Hf O Hf O Hf Hf O O Hf O O O O Hf O O O O Hf Hf O O O Hf O O Hf O O O O Hf O Hf Hf O O Hf Hf Hf O O O O O O O O O Hf O O Hf Hf Hf Hf O O O O Hf O O O O O O O Sr O O O Sr Sr O Sr Zr Zr O Sr O Sr O", "tags": "000101011001010100111011011100010111100000010000100101010111101011000101121212111112222212121112122222221121222112121211212212111121221211222111111111111111111111", "positions_angstrom": [[7.743, 0.365, 5.501], [9.655, 6.299, 8.12], [7.18, 1.645, 6.376], [8.409, 5.771, 10.844], [1.966, 5.513, 5.703], [2.74, 3.802, 9.661], [10.245, 7.582, 7.335], [2.321, 9.423, 10.278], [1.073, 10.415, 10.764], [6.762, 8.245, 5.307], [7.498, 1.3, 7.954], [0.06, 8.606, 13.053], [8.402, 5.485, 7.469], [4.454, 4.681, 11.472], [0.429, 5.288, 8.041], [1.596, 8.272, 12.739], [3.124, 0.401, 6.727], [3.268, 7.054, 7.465], [2.816, 6.474, 14.831], [3.081, 3.736, 11.234], [9.151, 4.366, 10.624], [9.973, 4.476, 5.75], [5.506, 7.699, 13.677], [3.696, 10.005, 10.836], [5.882, 6.712, 7.294], [2.34, 1.577, 15.406], [8.715, 6.58, 12.148], [6.983, 10.259, 10.142], [1.796, 0.036, 7.597], [5.55, 1.588, 6.177], [4.544, 6.226, 8.052], [1.873, 8.066, 11.105], [3.195, 3.532, 8.144], [9.056, 6.675, 9.579], [9.252, 2.968, 11.387], [9.724, 3.099, 12.926], [2.215, 7.173, 16.151], [1.057, 1.199, 8.492], [6.973, 10.341, 8.503], [4.412, 6.795, 5.167], [4.245, 4.676, 7.67], [9.366, 8.758, 5.315], [4.045, 2.17, 8.253], [5.287, 7.071, 12.171], [7.913, 9.271, 5.896], [8.308, 4.665, 6.072], [7.144, 5.593, 5.268], [2.264, 9.379, 8.643], [10.308, 5.171, 14.762], [2.872, 6.86, 5.888], [5.365, 10.351, 8.145], [4.657, 6.557, 9.624], [7.734, 9.245, 7.544], [9.396, 10.404, 9.341], [6.051, 6.814, 5.682], [10.378, 2.085, 10.663], [7.751, 3.126, 6.046], [7.319, 0.67, 11.486], [1.975, 6.87, 13.491], [4.319, 7.054, 14.675], [2.634, 2.717, 16.523], [1.903, 3.441, 7.132], [1.14, 2.291, 14.541], [0.908, 4.65, 6.609], [1.828, 4.459, 11.934], [5.292, 5.999, 10.988], [0.64, 10.018, 6.626], [0.274, 8.526, 6.135], [4.538, 0.976, 7.295], [0.107, 0.795, 9.714], [1.712, 7.989, 5.497], [5.942, 0.961, 12.281], [0.29, 3.417, 19.909], [1.642, 5.146, 21.733], [1.666, 3.271, 18.438], [9.615, 1.651, 21.526], [0.305, -0.087, 19.816], [1.643, 8.646, 21.736], [9.245, 1.548, 19.338], [4.169, 5.225, 19.448], [3.66, 1.216, 14.546], [9.422, 5.122, 19.447], [3.022, 9.339, 18.206], [3.108, 8.645, 23.133], [5.773, -0.098, 22.031], [6.888, 1.653, 21.734], [4.36, 5.151, 21.549], [5.773, 6.9, 22.032], [8.253, 3.402, 19.764], [4.403, -0.101, 23.506], [0.32, 4.982, 17.866], [7.219, 3.402, 23.55], [9.337, 8.59, 19.247], [5.472, 8.231, 17.7], [5.45, 5.135, 17.751], [6.885, 8.652, 21.736], [2.402, 9.587, 13.246], [3.108, 1.645, 23.133], [8.365, 1.65, 23.114], [9.658, 6.901, 23.481], [7.217, -0.097, 23.549], [9.614, 5.15, 21.526], [3.107, 5.145, 23.131], [4.36, 8.651, 21.55], [2.859, 4.965, 17.804], [6.934, 6.858, 18.104], [1.96, 6.895, 23.549], [0.181, 1.785, 17.81], [1.96, 3.395, 23.549], [4.404, 6.897, 23.506], [0.529, -0.104, 22.014], [5.082, 9.267, 13.614], [1.518, 6.725, 18.071], [0.528, 3.395, 22.011], [5.193, -0.043, 19.831], [1.96, -0.105, 23.554], [4.338, 1.773, 19.468], [8.365, 5.149, 23.114], [4.32, 3.977, 16.373], [5.585, 6.82, 19.868], [9.659, 3.397, 23.482], [8.02, 2.054, 17.623], [9.656, -0.1, 23.482], [4.404, 3.399, 23.507], [3.039, 6.945, 19.387], [4.361, 1.652, 21.55], [8.212, 6.836, 19.697], [6.8, 5.463, 10.691], [4.439, 8.596, 19.354], [0.289, 6.781, 19.795], [1.643, 1.644, 21.735], [6.858, 3.464, 18.282], [0.528, 6.896, 22.011], [8.364, 8.65, 23.114], [1.339, -0.102, 18.052], [6.887, 5.151, 21.734], [5.048, 2.481, 17.653], [8.056, 5.043, 17.72], [7.218, 6.9, 23.548], [5.773, 3.401, 22.032], [9.614, 8.65, 21.526], [1.779, 0.203, 16.044], [8.33, -0.196, 19.345], [5.604, 3.452, 19.927], [5.769, 3.792, 15.178], [8.464, -0.02, 12.343], [8.35, 8.041, 17.492], [5.914, 3.301, 12.918], [3.092, 3.512, 19.829], [0.445, 8.535, 17.888], [7.78, 2.261, 11.239], [9.125, 7.276, 14.548], [9.302, 8.683, 10.962], [3.491, 2.342, 11.946], [4.033, 9.303, 15.953], [0.999, 4.171, 13.696], [4.058, 0.287, 12.643], [2.55, 1.354, 18.797], [9.451, 3.397, 16.197], [6.852, 7.39, 14.408], [0.165, 0.56, 13.104], [2.85, 4.842, 14.85]]}, "run_times": ["melt and quench of 2 cells with the learned potential PET-MAD, 64 runs (162 atoms): 3,407 to 6,170 s each on 4 vCPUs (AMD EPYC).", "r²SCAN relaxation, 128 runs (162 atoms): 111 to 1,262 s each on 16 vCPUs (AMD EPYC, Intel Xeon).", "HSE06 single point, 4 runs (162 atoms): 439 to 702 s each on 16 vCPUs (AMD EPYC)."]}